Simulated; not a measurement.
{"formula": "PdSe2O5", "space_group": "C2/c", "property": "lattice thermal conductivity", "of": {"temperature_K": 300}, "method": {"name": "the phonons' Boltzmann equation with three-phonon, four-phonon and isotope scattering, and wave-like tunnelling between branches, on forces from r²SCAN+rVV10", "program": "The DFT code, phono3py 4.13 and FourPhonon 1.3, with our own scripts for the force constants", "known_error": "In our test of r²SCAN+rVV10 near 300 K on 14 crystals of layers or chains, and none of molecules, it was typically a factor of 1.4 from the measured value, and mostly too high."}, "notes": ["The conductivity is a mean over directions, for the perfect lattice as it is at 0 K, whether or not that survives to this temperature.", "The force constants were fitted to the forces in 86 randomly displaced supercells, with Born charges found by perturbation theory with r²SCAN.", "Across weak bonds the value is the least sure: in three layered crystals, other random supercells moved it by 11 to 24%, and the ratio of the best direction to the worst by up to 37%.", "The strongest bonds set the cubic forces' share, which says little of a loosely held atom.", "The carriers' medians are weighted by the heat that each mode carries, and that of the free path needn't be the product of the other two. These medians follow whichever modes still carry the heat, so more scattering can raise them.", "Branches are counted from the lowest at each wavevector.", "The phonons' mesh has 378 wavevectors, and a listed mode's share of the heat is that of all its equivalent wavevectors together. The modes nearest Γ also stand for the longer waves that the mesh misses, so their shares, and those of the lowest frequencies, depend on the mesh.", "Tunnelling between branches is in the conductivity, and is left out of the shares of the heat and of the medians.", "The grains' walls are taken to scatter every phonon. The values by axis within one grain have the bulk crystal's tunnelling.", "An element's sites are numbered in the order in which the structure lists them.", "Wavevectors q are in the reciprocal axes of the conventional cell.", "The remaining notes are on the crystal's structure and ground state.", "In our tests on compounds of Rh, Ir, Pd, Pt or Au with oxygen or a halogen, the gap in r²SCAN+rVV10 was typically 30 to 50% narrower than HSE06's, which may itself be too wide."], "structure": {"cell": {"a": 12.172, "b": 5.598, "c": 7.065, "beta": 107.59}, "sites": [["Pd", "4a", 0, 0, 0], ["Se", "8f", 0.1397, 0.4115, 0.3208], ["O", "4e", 0, 0.5509, 0.25], ["O", "8f", 0.1296, 0.2299, 0.1266], ["O", "8f", 0.1292, 0.2314, 0.5076]], "relaxed_in": "r²SCAN+rVV10", "starting_structure": "a measured one from the Crystallography Open Database"}, "values": {"conductivity_W_per_m_K": 3.7, "conductivity_by_axis_W_per_m_K": {"a": 2.9, "b": 3.5, "c": 4.9}, "principal_conductivities_W_per_m_K": [2.6, 3.5, 4.9], "isotopically_pure_conductivity_W_per_m_K": 3.7, "conductivity_in_100_nm_grains_W_per_m_K": 2.7, "conductivity_by_axis_within_one_100_nm_grain_W_per_m_K": {"a": 1.9, "b": 2.6, "c": 4.0}, "frequency_below_which_heat_is_carried_in_100_nm_grains_cm-1": {"50%": 51, "90%": 221}, "percent_of_heat_by_the_lowest_three_branches_in_100_nm_grains": 67, "lattice_thermal_diffusivity_mm2_per_s": 1.7, "isochoric_heat_capacity_MJ_per_m3_K": 2.18, "heat_carriers": {"median_free_path_nm": 25, "median_speed_km_per_s": 2.1, "median_lifetime_ps": 11, "percent_of_heat_capacity_that_carries_half_the_heat": 1.5}, "frequency_below_which_heat_is_carried_cm-1": {"50%": 41, "90%": 181}, "percent_of_heat_by_frequency_cm-1": {"0 to 50": 60, "50 to 100": 23, "100 to 150": 6, "150 to 200": 3, "200 to 250": 2, "250 to 300": 2, "300 to 350": 1, "over 350": 4}, "percent_of_heat_by_branch": {"1": 26, "2": 27, "3": 22, "4": 3, "5": 2, "6": 2, "7 to 48": 18}, "modes_that_carry_the_most_heat": [{"branch": 3, "at": "q = (1/3, 0, 0)", "equivalent_wavevectors": 2, "frequency_cm-1": 34, "speed_km_per_s": 3.2, "lifetime_ps": 36, "percent_of_heat": 2.2}, {"branch": 3, "at": "q = (0, 1/9, 0)", "equivalent_wavevectors": 2, "frequency_cm-1": 22, "speed_km_per_s": 3.3, "lifetime_ps": 48, "percent_of_heat": 2.2}, {"branch": 1, "at": "q = (1/3, 1/9, 0)", "equivalent_wavevectors": 4, "frequency_cm-1": 20, "speed_km_per_s": 2.5, "lifetime_ps": 36, "percent_of_heat": 2.0}, {"branch": 2, "at": "q = (1/3, 1/9, 0)", "equivalent_wavevectors": 4, "frequency_cm-1": 27, "speed_km_per_s": 2.3, "lifetime_ps": 39, "percent_of_heat": 1.9}, {"branch": 2, "at": "q = (1/3, 1/9, −1/7)", "equivalent_wavevectors": 4, "frequency_cm-1": 29, "speed_km_per_s": 2.4, "lifetime_ps": 34, "percent_of_heat": 1.8}, {"branch": 3, "at": "q = (0, 1/9, 1/7)", "equivalent_wavevectors": 4, "frequency_cm-1": 35, "speed_km_per_s": 3.6, "lifetime_ps": 16, "percent_of_heat": 1.7}, {"branch": 3, "at": "q = (1/3, 0, −1/7)", "equivalent_wavevectors": 2, "frequency_cm-1": 31, "speed_km_per_s": 3.1, "lifetime_ps": 30, "percent_of_heat": 1.7}, {"branch": 2, "at": "q = (0, 1/9, 0)", "equivalent_wavevectors": 2, "frequency_cm-1": 16, "speed_km_per_s": 2.4, "lifetime_ps": 67, "percent_of_heat": 1.6}], "heat_capacity_weighted_anharmonic_linewidth_percent_of_frequency": 1.9, "cubic_forces_at_classical_thermal_displacements_percent_of_harmonic": 15, "four_phonon_percent_of_heat_carrying_phonons_scattering": 7, "tunnelling_percent_of_conductivity": 5}, "ground_state": {"method": "r²SCAN+rVV10", "program": "dft", "energy_above_hull_meV_per_atom": 0, "magnetic_order": "none"}, "notes_on_the_results": {"notes": ["The direction of the lowest principal value lies 3° from the normal to b and c.", "The conductivity would be 8% higher without four-phonon scattering, and 1% lower in the relaxation-time approximation.", "Our own correction for the longest sound waves, which phono3py's mesh samples poorly, gives 12% of the conductivity.", "Tunnelling isn't calculated again for the mean values without four-phonon scattering, with one isotope of each element and in grains, but is held at 0.18 W/(m K).", "By the fitted force constants, the lowest optical mode at Γ is 80 cm⁻¹, with 64% of its kinetic energy on Pd, 23% on O (11% on O3 and 11% on O2) and 13% on Se; and the lowest mode of the waves that double the cell, at the zone-boundary point q = (1, 0, 0), is 32 cm⁻¹, moving the atoms mostly along c, with 43% of its kinetic energy on Se, 34% on Pd and 23% on O. Under 40 cm⁻¹ the fit can be off by tens of cm⁻¹, and can hide a weak instability.", "A separate calculation of its harmonic spectrum, by frozen waves, found no imaginary mode at its own wavevectors."]}, "run_times": {"this_property": ["Drawing of randomly displaced supercells: 2 s on 4 vCPUs (AMD EPYC).", "r²SCAN+rVV10 single point, 90 runs: from 9 s (48 atoms, 2×2×2 k-mesh) to 61 s (80 atoms, 6 k-points) on 16 vCPUs, summing to 34 min.", "r²SCAN DFPT permittivity and Born charges with their ground state (16 atoms, 120 k-points, further k-points of its own for the field's response): 45 s on 16 vCPUs (AMD EPYC).", "phono3py and FourPhonon, phonon Boltzmann transport with three-phonon scattering and randomly sampled four-phonon processes, after a fit of force constants to given forces (16 atoms, 378 three-phonon q-points): 5.5 min on 16 vCPUs (AMD EPYC).", "Together these used 11 vCPU-hours."]}}